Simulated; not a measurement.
{"material": "amorphous SiO₂/largely crystalline HfO₂ with an oxide layer of Li, at 10.9×10¹⁴ cations/cm²", "family": "thinner and thicker dipole layers between amorphous silica and largely crystalline hafnia", "design": {"dopant": "Li", "codopant": null, "share": 50, "cations": 12}, "added_cations_1e14_per_cm2": {"Li": 10.88}, "method": "Learned potentials made this structure. NEP89 quenched the two films, and PET-MAD relaxed them, and then, with every mass set to 25 u, melted the middle of the stack at 5000 K, held it at 3200 K for 4.5 ps, cooled it to 1400 K in 9 ps and then to 100 K, and relaxed it. r²SCAN at 500 eV (PAW, Γ point, dipole correction) then relaxed it for up to 12 steps, towards 0.12 eV/Å. Atoms tagged 0 stayed where the potentials put them, and those tagged 2 moved as one body. The undoped stacks' and crystalline oxides' values were calculated beforehand in the DFT code, with the same PAW files. A threshold shift is the vacuum step of a blank, which is the same stack with a layer of HfO₂, less this stack's. The blank's layer has as many cations as this one. What HSE06 adds to the blank is taken from a blank with eight. No cell was tested for whether bonds still join the silica to the hafnia.", "check_against_measurements": "At this dose the method failed its check. With La, Al and Y, mean shifts from the blank were 0.37 V off, where predicting no shift gives 0.29, though the three came out in the measured order. From the stack with no layer, which wasn't the check's zero, they were 0.20 V off. The measured values were interpolated or scaled from other doses, and the other elements and quantities are unchecked at this one. No measured shift was compared for Li.", "limits": "There is no silicon channel, gate metal or fixed charge, and the layer was put at the interface by hand. The potentials have no explicit long-range electrostatics. PET-MAD's energies favour large dipoles more than r²SCAN's do, so it probably exaggerates differences between layers. The slab's free faces can set its gap. The melt's height is fixed by an assumed volume for each oxide, which the added thickness mostly repeats.", "note": "This is one small glass. Its step scatters from glass to glass by 0.6 to 1.2 V, depending on the layer, so only the mean of many is a prediction. A state's shares are as the DFT code divides it among the atoms, and another division would give other shares.", "zero_of_the_shifts": "The blank only adds HfO₂ to HfO₂, which should shift nothing, yet its vacuum step lies 0.41 ± 0.05 V from that of the stack with no layer, for an unknown cause. So the zero of these shifts is unsure by about that much, and those from the blank were mostly more negative than the measured ones.", "threshold_shift_of_all_cells_V": {"mean": -1.073, "standard_error": 0.085, "cells": 125, "mean_from_the_stack_with_no_layer": -0.671}, "r2SCAN": {"vacuum_step_hafnia_less_silica_eV": -0.662, "slab_gap_eV": 3.306, "highest_filled_state_shares": {"O": 0.93, "Si": 0.05, "Hf": 0.01, "Li": 0.02}, "lowest_empty_state_shares": {"O": 0.42, "Si": 0.0, "Hf": 0.58, "Li": 0.0}, "threshold_shift_V": -1.589, "largest_force_left_eV_per_angstrom": 0.178, "dopants": {"Li": {"effective_coordination_number": 3.15, "oxygen_bond_angstrom": 1.965, "share_of_its_oxygens_on_Si": 0.67, "share_of_its_oxygens_on_Hf": 0.56}}, "Si_O_Si_bridges": 41, "oxygens_on_one_Si": 14, "O_O_bonds": 0}, "structure_from_the_learned_potentials": {"cell_angstrom": [10.5, 10.5, 28.0], "elements": "O O O O O Si Si Si Si O Si Si O O O O O O O O Si Si O O Si Si O O O O Si O O Si Si O O Si O O Si Si Si Si O Si O O O O O O Si Si O O O Si O O O O O Si O O O O O Si O O Hf O Hf Hf Hf Hf O O O O O O O O O O O Hf O O O O O O O O O O O O O O Hf Hf Hf O O O O O Hf Hf Hf O O O O O Hf Hf Hf Hf Hf Hf O Hf O Hf Hf O O O O O Hf Hf O O Hf O O O Li Li Li O Li Li O Li O O O Li Li Li O Li Li Li", "tags": "011010011110010011100101011000111100001111111011100001110000000000111001221111211121211221222121121212211212212121211212122122221122111121222112111111111111111111", "positions_angstrom": [[1.5, 6.109, 8.667], [1.321, 3.216, 11.759], [7.95, 6.94, 12.078], [9.453, 1.032, 5.34], [8.271, 4.863, 10.527], [4.208, 8.184, 6.346], [9.647, 2.476, 6.135], [9.047, 6.06, 11.281], [6.681, 6.425, 12.954], [3.713, 9.494, 10.577], [6.981, 4.964, 9.448], [3.072, 6.487, 8.534], [7.533, 4.379, 8.037], [9.676, 3.882, 14.299], [8.498, 3.562, 5.722], [2.8, 2.696, 7.66], [2.028, 1.307, 9.872], [10.164, 5.619, 12.383], [1.955, 8.356, 12.112], [9.347, 2.106, 7.698], [7.524, 4.675, 6.45], [0.098, 5.195, 13.941], [7.769, 8.031, 7.779], [3.791, 3.91, 11.791], [6.704, 9.218, 7.809], [0.366, 7.222, 8.972], [6.128, 7.836, 13.568], [3.265, 4.152, 5.575], [8.193, 6.123, 6.066], [9.105, 8.671, 5.539], [1.618, 1.693, 11.451], [6.174, 2.97, 12.468], [9.421, 0.361, 9.768], [6.596, 1.356, 12.276], [9.963, 10.041, 5.852], [0.976, 9.902, 5.332], [5.645, 8.907, 6.624], [2.952, 1.328, 8.524], [5.733, 0.754, 11.002], [2.676, 1.264, 12.625], [5.123, 7.908, 14.929], [2.55, 8.336, 10.67], [9.255, 0.381, 11.441], [5.346, 4.076, 11.559], [9.872, 6.904, 10.168], [2.338, 2.895, 6.103], [8.99, 9.51, 12.141], [3.371, 6.96, 10.105], [6.367, 6.384, 9.279], [3.351, 7.867, 7.699], [0.69, 3.065, 5.971], [9.98, 10.101, 7.474], [4.397, 5.188, 6.213], [4.993, 10.31, 9.975], [5.933, 9.196, 9.261], [6.084, 8.347, 16.197], [5.934, 4.643, 6.01], [2.359, 10.478, 5.948], [3.961, 5.355, 7.782], [3.424, 9.337, 5.526], [2.252, 0.192, 7.58], [2.692, 1.472, 5.353], [4.458, 0.77, 8.788], [8.807, 7.499, 6.672], [10.143, 7.243, 7.536], [4.354, 6.725, 5.599], [1.297, 8.505, 9.512], [8.168, 1.551, 11.746], [5.886, 3.886, 10.046], [9.003, 0.622, 8.256], [7.481, 0.161, 7.826], [5.63, 5.682, 11.954], [4.044, 4.854, 22.239], [5.194, 3.102, 22.664], [8.603, 8.564, 18.589], [1.776, 3.22, 16.85], [2.814, 3.227, 13.496], [0.151, 10.019, 16.44], [10.444, 3.112, 22.668], [1.631, 10.066, 19.149], [1.393, 6.671, 19.016], [1.046, 2.516, 18.844], [2.752, 3.11, 22.614], [1.718, 4.999, 13.73], [5.515, 4.854, 20.85], [9.3, 6.603, 18.282], [6.815, 6.971, 18.951], [5.514, 8.355, 20.847], [10.441, 10.111, 22.662], [5.55, 8.442, 18.066], [7.999, 10.11, 22.613], [8.041, 8.359, 20.656], [5.515, 1.357, 20.845], [6.874, 9.721, 18.92], [2.75, 10.107, 22.61], [7.122, 2.966, 15.325], [8.04, 5.192, 16.406], [2.794, 1.362, 20.655], [0.397, 10.04, 14.594], [2.792, 8.361, 20.65], [10.384, 6.328, 15.102], [5.191, 10.106, 22.66], [5.189, 6.604, 22.662], [5.818, 4.726, 17.616], [5.882, 4.55, 15.601], [1.38, 10.112, 21.137], [2.949, 1.031, 18.521], [8.043, 4.858, 20.658], [10.44, 6.608, 22.664], [1.927, 0.716, 16.847], [7.998, 6.612, 22.613], [6.464, 0.402, 13.489], [6.633, 3.106, 21.138], [9.646, 1.715, 18.826], [1.383, 3.112, 21.139], [4.045, 9.854, 18.066], [2.292, 5.181, 16.787], [8.044, 1.361, 20.657], [9.013, 8.772, 16.646], [8.001, 3.11, 22.614], [0.536, 6.211, 17.137], [4.042, 8.355, 22.236], [9.292, 8.359, 22.241], [7.664, 5.179, 18.319], [6.629, 6.606, 21.138], [9.296, 4.858, 22.242], [2.748, 6.611, 22.606], [4.047, 1.356, 22.238], [9.74, 1.509, 16.789], [8.887, 3.3, 16.086], [6.631, 10.107, 21.138], [0.264, 8.361, 20.851], [3.493, 2.779, 17.82], [8.288, 3.177, 18.385], [4.068, 7.163, 18.276], [4.208, 3.762, 14.801], [9.296, 1.361, 22.242], [2.468, 8.287, 18.541], [0.266, 1.365, 20.851], [2.793, 4.856, 20.653], [1.378, 6.61, 21.134], [9.633, 10.239, 18.784], [10.475, 4.244, 17.072], [0.264, 4.86, 20.849], [0.241, 9.046, 12.957], [3.119, 9.622, 13.137], [3.065, 5.65, 15.092], [1.607, 2.586, 14.982], [3.285, 10.157, 15.873], [8.579, 7.029, 15.655], [4.784, 6.343, 15.199], [7.443, 9.383, 13.25], [7.099, 5.354, 14.046], [0.294, 0.817, 11.827], [3.915, 8.91, 14.708], [1.636, 5.026, 11.691], [5.341, 7.13, 10.443], [3.942, 5.186, 18.139], [1.279, 8.271, 16.907], [0.828, 10.243, 9.021], [7.797, 3.597, 13.486], [0.787, 1.176, 13.937]]}, "structure_after_r2SCAN": {"cell_angstrom": [10.5, 10.5, 28.0], "elements": "O O O O O Si Si Si Si O Si Si O O O O O O O O Si Si O O Si Si O O O O Si O O Si Si O O Si O O Si Si Si Si O Si O O O O O O Si Si O O O Si O O O O O Si O O O O O Si O O Hf O Hf Hf Hf Hf O O O O O O O O O O O Hf O O O O O O O O O O O O O O Hf Hf Hf O O O O O Hf Hf Hf O O O O O Hf Hf Hf Hf Hf Hf O Hf O Hf Hf O O O O O Hf Hf O O Hf O O O Li Li Li O Li Li O Li O O O Li Li Li O Li Li Li", "tags": "011010011110010011100101011000111100001111111011100001110000000000111001221111211121211221222121121212211212212121211212122122221122111121222112111111111111111111", "positions_angstrom": [[1.5, 6.109, 8.667], [1.328, 3.207, 11.635], [8.048, 6.835, 12.074], [9.453, 1.032, 5.34], [8.352, 4.749, 10.532], [4.208, 8.184, 6.346], [9.647, 2.476, 6.135], [9.142, 5.942, 11.284], [6.844, 6.229, 12.976], [3.664, 9.457, 10.547], [7.04, 4.914, 9.484], [3.072, 6.487, 8.534], [7.533, 4.379, 8.037], [9.913, 3.568, 14.147], [8.498, 3.562, 5.722], [2.8, 2.696, 7.66], [1.973, 1.267, 9.816], [10.254, 5.504, 12.38], [1.907, 8.077, 12.083], [9.347, 2.106, 7.698], [7.524, 4.675, 6.45], [0.277, 4.926, 13.842], [7.769, 8.031, 7.779], [3.824, 3.874, 11.724], [6.704, 9.218, 7.809], [0.366, 7.208, 8.975], [6.237, 7.599, 13.627], [3.265, 4.152, 5.575], [8.193, 6.123, 6.066], [9.105, 8.671, 5.539], [1.586, 1.678, 11.388], [6.147, 2.84, 12.479], [9.376, 0.375, 9.782], [6.565, 1.227, 12.315], [9.963, 10.041, 5.852], [0.976, 9.902, 5.332], [5.645, 8.907, 6.624], [2.952, 1.328, 8.524], [5.764, 0.673, 10.985], [2.718, 1.22, 12.465], [5.288, 7.486, 15.004], [2.551, 8.273, 10.675], [9.259, 0.351, 11.46], [5.396, 3.97, 11.551], [9.889, 6.844, 10.167], [2.338, 2.895, 6.103], [8.976, 9.459, 12.121], [3.4, 6.915, 10.1], [6.44, 6.345, 9.376], [3.351, 7.867, 7.699], [0.69, 3.065, 5.971], [9.98, 10.101, 7.474], [4.397, 5.188, 6.213], [4.96, 10.266, 9.969], [5.905, 9.167, 9.24], [6.272, 7.969, 16.223], [5.934, 4.643, 6.01], [2.359, 10.478, 5.948], [3.961, 5.355, 7.782], [3.424, 9.337, 5.526], [2.252, 0.192, 7.58], [2.692, 1.472, 5.353], [4.458, 0.77, 8.788], [8.807, 7.499, 6.672], [10.143, 7.243, 7.536], [4.354, 6.725, 5.599], [1.297, 8.486, 9.523], [8.168, 1.497, 11.869], [5.962, 3.802, 10.048], [9.003, 0.622, 8.256], [7.481, 0.161, 7.826], [5.733, 5.535, 12.009], [4.3, 4.342, 22.135], [5.45, 2.591, 22.56], [8.837, 8.092, 18.46], [2.02, 2.782, 16.775], [2.948, 3.026, 13.45], [0.421, 9.53, 16.3], [10.7, 2.601, 22.564], [1.861, 9.573, 19.036], [1.616, 6.196, 18.925], [1.288, 2.006, 18.726], [3.008, 2.599, 22.511], [1.91, 4.796, 13.684], [5.77, 4.343, 20.746], [9.514, 6.12, 18.195], [7.039, 6.441, 18.862], [5.769, 7.844, 20.744], [10.696, 9.6, 22.559], [5.761, 7.953, 18.096], [8.254, 9.598, 22.51], [8.296, 7.848, 20.552], [5.771, 0.846, 20.741], [7.128, 9.242, 18.861], [3.005, 9.596, 22.507], [7.418, 2.559, 15.082], [8.295, 4.687, 16.306], [3.049, 0.851, 20.552], [0.819, 9.484, 14.444], [3.047, 7.85, 20.547], [10.558, 5.969, 15.078], [5.447, 9.595, 22.556], [5.444, 6.093, 22.559], [6.077, 4.206, 17.477], [6.163, 4.105, 15.471], [1.635, 9.601, 21.034], [3.166, 0.556, 18.43], [8.298, 4.347, 20.554], [10.696, 6.097, 22.56], [2.197, 0.228, 16.712], [8.253, 6.101, 22.51], [6.393, 0.23, 13.49], [6.888, 2.595, 21.034], [9.881, 1.21, 18.699], [1.638, 2.601, 21.036], [4.294, 9.391, 18.025], [2.511, 4.737, 16.732], [8.3, 0.85, 20.553], [9.252, 8.338, 16.522], [8.257, 2.598, 22.511], [0.734, 5.742, 17.072], [4.297, 7.844, 22.132], [9.548, 7.848, 22.138], [7.912, 4.654, 18.218], [6.884, 6.095, 21.035], [9.551, 4.347, 22.138], [3.003, 6.1, 22.503], [4.303, 0.844, 22.135], [9.994, 1.015, 16.654], [9.17, 2.831, 15.896], [6.886, 9.596, 21.034], [0.519, 7.85, 20.748], [3.734, 2.298, 17.734], [8.528, 2.664, 18.271], [4.29, 6.662, 18.208], [4.402, 3.401, 14.727], [9.551, 0.85, 22.139], [2.693, 7.801, 18.431], [0.521, 0.854, 20.748], [3.048, 4.345, 20.55], [1.633, 6.099, 21.031], [9.879, 9.74, 18.684], [10.699, 3.766, 16.977], [0.519, 4.349, 20.746], [0.133, 8.76, 12.772], [2.41, 8.466, 13.855], [3.321, 5.298, 15.129], [1.787, 2.232, 14.888], [3.812, 9.871, 15.877], [8.745, 6.489, 15.519], [5.068, 5.9, 15.19], [7.419, 9.242, 13.247], [7.379, 5.129, 13.99], [0.303, 0.764, 11.822], [3.945, 8.326, 14.919], [2.12, 4.862, 11.548], [5.372, 7.033, 10.544], [4.213, 4.668, 18.066], [1.468, 7.783, 16.831], [0.863, 10.224, 8.992], [8.135, 3.282, 13.239], [1.335, 0.666, 13.842]]}, "run_times": ["melt and quench of 2 cells with the learned potential PET-MAD, 64 runs (162 atoms): 2,382 to 5,534 s each on 4 vCPUs (AMD EPYC, Intel Xeon).", "r²SCAN relaxation, 125 runs (162 atoms): 84 to 815 s each on 16 vCPUs (AMD EPYC, Intel Xeon).", "HSE06 single point, 4 runs (162 atoms): 413 to 590 s each on 16 vCPUs (AMD EPYC)."]}